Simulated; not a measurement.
{"formula": "HfZr2Ni2", "space_group": "P4/mbm", "property": "relaxed structure and formation energy", "method": {"name": "r²SCAN", "program": "dft", "known_error": "On alloys and other crystals with few anions or none in our tests, it missed measured formation enthalpies by 0.05 eV per atom and volumes by 1.5% on average. Its competing phases and elements may have used any of our builds. Put on one zero, their energies agreed within 0.13 meV per atom in nine of ten, but about one magnetic run in fifty ended in another state."}, "notes": ["A learned potential took the relaxation's first steps, and DFT finished it. No distortion of lower symmetry was looked for, except any that an order of spins or orbitals brings, so the crystal may be unstable against one.", "The values with spin–orbit coupling rest on a further run, with no atom moved. All the others leave it out.", "The hull is built from a list of measured and predicted phases of these elements, in the same method. Most of those were relaxed by a learned potential and then loosely by DFT, which in a few left the potential's cell as it was.", "In our tests the cohesive energies of 22 transition metals missed by 0.4 eV per atom on average, and a compound carries its elements' errors in proportion.", "The states at the Fermi level are averaged over about 0.1 eV.", "The formation energy is relative to hcp Hf, ω-Zr (lower in r²SCAN than its usual form) and ferromagnetic fcc Ni.", "Our list of phases has no other structure of this formula, so none was compared."], "values": {"formation_energy_eV_per_atom": -0.32, "energy_above_hull_meV_per_atom": 63, "cohesive_energy_eV_per_atom": 5.73, "band_gap_eV": 0.0, "states_at_fermi_level_per_eV_per_atom": 1.01, "unenhanced_sommerfeld_coefficient_mJ_per_K2_per_mol_of_atoms": 2.38, "density_g_per_cm3": 9.06, "volume_Å3_per_atom": 17.54, "magnetic_order": "none", "formation_energy_with_spin_orbit_eV_per_atom": -0.324, "band_gap_with_spin_orbit_eV": 0.0, "states_at_fermi_level_with_spin_orbit_per_eV_per_atom": 1.03, "dimensions_of_bonding": 3, "is_polar": false, "nearest_neighbours_Å": {"Ni–Ni": 2.57, "Zr–Ni": 2.7, "Hf–Ni": 2.88}, "neighbours": {"Hf": "4 Ni at 2.88 Å, 8 Zr at 3.18 Å and 2 Hf at 3.30 Å", "Zr": "6 Ni (2 at 2.70 and 4 at 2.71 Å), 4 Hf at 3.18 Å and 3 Zr (2 at 3.30 and 1 at 3.46 Å)", "Ni": "1 Ni at 2.57 Å, 6 Zr (2 at 2.70 and 4 at 2.71 Å) and 2 Hf at 2.88 Å"}, "lowest_mixture_of_other_formulas": [{"formula": "Zr2Ni", "space_group": "I4/mcm", "share_of_atoms": 0.6, "formation_energy_eV_per_atom": -0.305, "structure_is_from": "the Materials Project"}, {"formula": "HfNi", "space_group": "Cmcm", "share_of_atoms": 0.4, "formation_energy_eV_per_atom": -0.5, "structure_is_from": "the Materials Project"}], "energy_above_that_mixture_meV_per_atom": 63}, "structure": {"cell": {"a": 7.294, "c": 3.296}, "sites": [["Hf", "2a", 0, 0, 0], ["Zr", "4h", 0.1677, 0.6677, 0.5], ["Ni", "4g", 0.3753, 0.8753, 0]], "relaxed_in": "r²SCAN", "before_relaxation": {"source": "a calculated one from the Alexandria database", "space_group": "P4/mbm", "cell": {"a": 7.335, "c": 3.313}, "sites": [["Hf", "2a", 0, 0, 0], ["Zr", "4h", 0.1688, 0.6688, 0.5], ["Ni", "4g", 0.3755, 0.8755, 0]]}}, "notes_on_the_results": {"notes": ["No lower state came from starting with parallel or opposed spins."]}, "run_times": {"relaxation_and_ground_state": ["The learned potential PET-OMat, first guess at the structure, which DFT may not use (10 atoms): 8 s on 4 vCPUs (Intel Xeon).", "r²SCAN single point, 12 runs: from 12 s (10 atoms, 192 k-points, light settings) to 47 s (20 atoms, 96 k-points, spin-polarised, light settings) on 4 vCPUs, summing to 4.5 min.", "r²SCAN single point, 3 runs (spin-polarised, light settings): from 11 s (10 atoms, 192 k-points) to 25 s (20 atoms, 96 k-points) on 16 vCPUs (AMD EPYC), summing to 58 s.", "r²SCAN relaxation (10 atoms, 275 k-points, 4 steps): 8 s on 16 vCPUs (AMD EPYC).", "r²SCAN single point with band energies (10 atoms, 252 k-points, bands at 148 k-points): 13 s on 16 vCPUs (AMD EPYC).", "r²SCAN single point with density of states (10 atoms, 108 k-points, 864-point k-mesh for the density of states): 17 s on 4 vCPUs (AMD EPYC).", "r²SCAN+SOC single point with density of states (10 atoms, 108 k-points, 864-point k-mesh for the density of states): 26 s on 16 vCPUs (AMD EPYC).", "Together these used 48 vCPU-minutes."]}}